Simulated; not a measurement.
{"formula": "NaLiHfTe3", "space_group": "P2_1/m", "property": "orbital make-up of the electronic states", "method": {"name": "r²SCAN+rVV10, with Löwdin's projections of the states", "program": "our DFT code", "known_error": "In our tests on 61 crystals, our DFT code and VASP agreed within 0.05 eV on a centre and 1 point on a share nine times in ten, but another choice of orbitals often changes a share by 10 to 60% of itself, and typically moves a centre by 0.1 eV, or by 0.3 for an early metal's d and 0.7 for a metal's p."}, "notes": ["Our DFT code projects the states on free atoms' orbitals, made orthogonal by Löwdin's method, and our own script averages over energy, so counts and shares are approximate.", "A shell's centre is the mean energy of the middle 80% of its filled states, over all its element's atoms, and its marks are the means around their 10% and 90% points. Its count includes its share of the bonds, so a formally empty shell has one too.", "Energies are from the valence-band top, and states are counted down to −17 eV. A shell may have gaps between its marks, so its centre is a mean and needn't be a level. Weight in a distant band can pull a mark far out, and the centre too.", "The shares of the highest filled and the lowest empty state are means over any states that are degenerate with them. Those within 0.3 eV can differ, since a flatter band nearby can outweigh that state.", "The rest of the states lies in shells that aren't named, such as most elements' outer s, or in no orbital, as between the atoms. Most metals' empty p shells aren't projected on, so their neighbours' counts and shares take in part of that weight.", "These states are calculated without spin–orbit coupling, which would split Hf 5d and Te 5p.", "The remaining notes are on the crystal's structure and ground state.", "Without spin–orbit coupling, a narrow gap in r²SCAN+rVV10 of a compound of Sb, Te, Hg or Tl can be too wide as well as too narrow.", "With spin–orbit coupling a gap in r²SCAN+rVV10 is usually too narrow, so it needn't be nearer the real one than the gap without."], "structure": {"cell": {"a": 8.126, "b": 4.14, "c": 10.394, "beta": 106.22}, "sites": [["Na", "2e", 0.2151, 0.25, 0.1791], ["Li", "2e", 0.4244, 0.25, 0.9055], ["Hf", "2e", 0.8112, 0.25, 0.337], ["Te", "2e", 0.427, 0.25, 0.6492], ["Te", "2e", 0.769, 0.25, 0.0556], ["Te", "2e", 0.9234, 0.25, 0.6329]], "relaxed_in": "r²SCAN+rVV10", "starting_structure": "a calculated one from the Open Quantum Materials Database"}, "values": {"filled_shells": {"Hf 5d": {"electrons_per_atom": 2.7, "centre_eV": null, "lower_mark_eV": null, "upper_mark_eV": -1.3}, "Te 5s": {"electrons_per_atom": 1.8, "centre_eV": -10.76, "lower_mark_eV": -11.4, "upper_mark_eV": -9.0}, "Te 5p": {"electrons_per_atom": 4.7, "centre_eV": -2.31, "lower_mark_eV": -4.0, "upper_mark_eV": -0.9}}, "shares_within_0.3_eV_of_the_valence_band_top_percent": {"Te 5p": 93, "Hf 5d": 4, "the rest": 2}, "shares_within_0.3_eV_of_the_conduction_band_bottom_percent": {"Hf 5d": 78, "Te 5p": 12, "Te 5s": 1, "the rest": 9}, "shares_of_the_highest_filled_state_percent": {"Te 5p": 96, "Hf 5d": 2, "the rest": 2}, "shares_of_the_lowest_empty_state_percent": {"Hf 5d": 79, "Te 5p": 11, "the rest": 10}}, "ground_state": {"method": "r²SCAN+rVV10", "program": "our DFT code", "energy_above_hull_meV_per_atom": 38, "magnetic_order": "none"}, "notes_on_the_results": {"notes": ["Part of Hf 5d lies far down, among the s bands, which pull its lower mark down to −8.4 eV, and can pull its centre too, which comes out at −2.92 eV, so neither is given as a value."]}, "run_times": {"this_property": ["Our DFT code, r²SCAN+rVV10 single point with density of states (12 atoms, 84 k-points, 588-point k-mesh for the density of states): 21 s on 16 vCPUs (AMD EPYC)."]}}